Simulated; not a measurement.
{"formula": "Mn6Ga2C", "space_group": "P4/mmm", "property": "electric field gradients and quadrupole couplings", "method": {"name": "r²SCAN", "program": "dft", "known_error": "In our tests on 74 crystals, none a known magnet or with a U, 83 quadrupole couplings lay typically 10% from the measured ones, but small ones can be far off, and in four salts with nearly degenerate d orbitals Fe's Mössbauer splittings were mostly 1.6 to 3 times too large."}, "notes": ["The gradients are for atoms at rest. Vzz is the tensor's principal value of largest size. A coupling is the size of eQVzz/h, for the isotope's tabulated quadrupole moment Q (Stone, IAEA, INDC(NDS)-0833, 2021). A site's number counts its element's sites in the structure's order.", "The gradients are those of the magnetic state, whose order, uneven filling of the orbitals or slight distortion can give a site a gradient or an asymmetry that the structure's symmetry forbids. Where it makes a site's atoms differ, the largest is given. An NQR line leaves out the hyperfine field of that order, which would split it.", "The remaining notes are on the crystal's structure and ground state.", "r²SCAN can give a metal moments that are too large, or that the real one lacks, and can choose the wrong order.", "r²SCAN's large moments on Mn made several metals' volumes over 5% too large in our tests."], "caution": "Some of these results are doubtful; see the notes after them.", "values": {"sites": {"Mn1": {"Vzz_1e21_V_per_m2": 3.94, "asymmetry": 0.91, "isotope": "55Mn", "quadrupole_coupling_size_MHz": 31.4, "highest_NQR_line_MHz": 8.43}, "Mn2": {"Vzz_1e21_V_per_m2": -9.23, "asymmetry": 0.08, "isotope": "55Mn", "quadrupole_coupling_size_MHz": 73.7, "highest_NQR_line_MHz": 22.1}, "Mn3": {"Vzz_1e21_V_per_m2": -6.61, "asymmetry": 0.0, "isotope": "55Mn", "quadrupole_coupling_size_MHz": 52.7, "highest_NQR_line_MHz": 15.8}, "Ga": {"Vzz_1e21_V_per_m2": 0.59, "asymmetry": 0.0, "Vzz_axis": "along c", "isotope": "69Ga", "quadrupole_coupling_size_MHz": 2.42, "highest_NQR_line_MHz": 1.21}, "C": {"Vzz_1e21_V_per_m2": 0.2, "asymmetry": 0.0}}}, "structure": {"cell": {"a": 3.966, "c": 7.592}, "sites": [["Mn", "2e", 0, 0.5, 0.5], ["Mn", "2f", 0, 0.5, 0], ["Mn", "2g", 0, 0, 0.2581], ["Ga", "2h", 0.5, 0.5, 0.248], ["C", "1a", 0, 0, 0]], "relaxed_in": "r²SCAN", "starting_structure": "a calculated one, made by putting other elements into a structure from the Materials Project or the Crystallography Open Database and relaxing it with the learned potential PET-OMat"}, "ground_state": {"method": "r²SCAN", "program": "dft", "energy_above_hull_meV_per_atom": 1, "magnetic_order": "ferrimagnetic"}, "notes_on_the_results": {"notes": ["By Löwdin's projections, Ga's p orbital along the axis of Vzz holds 0.96 electrons, and the two across it 1.00 each on average. These counts move charge from anions to cations, so they compare only between sites with like neighbours, and to about 0.03 electron. In our tests an imbalance of under 0.2 electron followed the gradient poorly.", "At Mn1, Mn2, Mn3 and C, a coarser mesh of k-points may change the gradient by up to a quarter, or by 0.04 × 10²¹ V/m² where it is small.", "Where the asymmetry is near 1, Vzz's sign and axis say little."]}, "run_times": {"this_property": ["r²SCAN single point with electric field gradients, 2 runs (9 atoms, spin-polarised): 29 s (1,536 k-points) and 60 s (3,388 k-points) on 16 vCPUs (AMD EPYC).", "r²SCAN single point (9 atoms, 810 k-points, spin-polarised): 73 s on 4 vCPUs (AMD EPYC).", "Together these used 29 vCPU-minutes."]}}